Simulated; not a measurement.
{"formula": "TiPd8Al2", "space_group": "Immm", "property": "optical response and colour of a metal", "method": {"name": "r²SCAN", "program": "dft", "known_error": "In our tests on 21 metals, its reflectance near 633 nm missed the measured one by 4 percentage points in the median, but by 19 to 28 in copper, TiN and AuAl₂, and in an earlier test by 38 in VN."}, "notes": ["The spectrum is that of independent particles, without local fields or spin–orbit coupling. The free electrons' damping isn't calculated, but taken as 0.1 eV. The transitions between bands are smeared by 0.1 eV, and their lifetimes, which would smooth peaks and dips, are left out.", "A reflectance is a flat surface's at normal incidence, and the colour is that of its mirror reflection in daylight. They and ε are means over polarisations. The film is free-standing and has that mean ε, and the sunlight is AM1.5G. The sphere is far smaller than the wavelength, and a value for a range is a mean over photon energy.", "The lowest plasmon is taken as the first energy at which ε₁ rises through zero with an ε₂ under 2, or under 5 if that zero is sharp."], "structure": {"cell": {"a": 3.992, "b": 6.875, "c": 11.993}, "sites": [["Ti", "2a", 0, 0, 0], ["Pd", "4h", 0, 0.1984, 0.5], ["Pd", "4j", 0.5, 0, 0.1446], ["Pd", "8l", 0, 0.2785, 0.163], ["Al", "4i", 0, 0, 0.3116]], "relaxed_in": "r²SCAN", "starting_structure": "a calculated one from the Alexandria database"}, "values": {"unscreened_plasma_energy_of_free_electrons_eV": 3.92, "least_unscreened_plasma_energy_over_polarisations_eV": 3.39, "polarisation_of_plasmon_and_onset": "along b", "lowest_plasmon_eV": null, "interband_onset_eV": null, "reflectance_percent": {"450 nm": 63, "550 nm": 61, "633 nm": 62, "650 nm": 62}, "permittivity_at_633_nm": {"ε1": -2.2, "ε2": 31}, "interband_ε2": {"0.5 eV": 54, "0.75 eV": 40, "1 eV": 31, "1.25 eV": 28, "1.5 eV": 34, "2 eV": 30, "3 eV": 15, "5 eV": 5.4}, "plasmonic_quality_−ε1/ε2_at_633_nm": 0.07, "colour_CIELAB": {"L*": 83, "a*": 0, "b*": -2, "C*": 2}, "sunlight_absorbed_by_an_opaque_piece_percent": 38, "daylight_through_a_10_nm_film_percent": 15, "width_of_hyperbolic_range_eV": 0.0, "absorption_of_a_small_sphere_in_water_um2_per_um3": {"400 to 700 nm": 11, "700 to 1350 nm": 4.0}, "mean_interband_ε2_from_800_to_2500_nm": 35}, "ground_state": {"method": "r²SCAN", "program": "dft", "energy_above_hull_meV_per_atom": 44, "magnetic_order": "none"}, "notes_on_the_results": {"notes": ["The free electrons' plasma energy is 3.92 eV (4.0 along a, 4.3 along b and 3.4 along c). The plasmon is given for light polarised along b, where the crystal conducts best. That polarisation's ε₁ first rises through zero at 1.15 eV, but with an ε₂ of 20 that is too damped to count as a plasmon. That polarisation has no plasmon up to 24 eV.", "Up to 8 eV, the mean ε₂ of the transitions between bands has a local peak of 36 at 1.7 eV. For light polarised along b, the ε₂ of the transitions between bands is already over 1 at 0.3 eV, the lowest energy that is looked at, so no onset is given.", "At 633 nm, by axis, ε is 3.1 + 30i along a, −2.6 + 30i along b and −7.1 + 33i along c. Depending on the polarisation, it reflects 58% along a, 61% along b and 65% along c, a contrast of 7 points.", "The absorption of a small sphere of it in water has no strong, clear peak between 0.5 and 5 eV, but rises to 97 μm² per μm³ by 5 eV. The sphere's plasmon needs ε₁ near −3.5 and a small ε₂.", "From 1.63 eV to 2.45 eV, ε₁ is negative for one polarisation and positive for another, and that is the widest of several such stretches. But to count as hyperbolic it has to be larger in size than ε₂ in both, and no such range is 0.05 eV wide. Within that stretch it comes nearest at 1.89 eV, where ε is 5.7 + 32i along a, −2.5 + 30i along b and −6.8 + 37i along c."]}, "run_times": {"this_property": ["r²SCAN single point with independent-particle optics (11 atoms, 432 k-points, 179 bands, k·p interpolation between the k-points): 5.7 min on 4 vCPUs (Intel Xeon)."]}}